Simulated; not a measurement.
{"formula": "Ni9Se8", "space_group": "Fm-3m", "property": "magnetic moments under pressure", "method": {"name": "r²SCAN, from cells of slightly less and more volume with the shape and atoms relaxed, at 0 K", "program": "dft", "known_error": "In our tests of r²SCAN on three strongly magnetic metals, the net moment's fall with pressure was within 12% of the measured one in two of them, but three times too small in YFe₂, and in 29 crystals whose d ln m/d ln V was 1 or more, another meta-GGA found no magnetic order in half, and typically differed by a factor of two in the rest."}, "notes": ["The remaining notes are on the crystal's structure and ground state.", "r²SCAN can give a metal moments that are too large, or that the real one lacks, and can choose the wrong order."], "caution": "The crystal's structure or ground state is in some doubt; see the notes after the results.", "values": {"log_moment_slope_with_log_volume": 0.38, "hydrostatic_bulk_modulus_GPa": 89.8}, "structure": {"cell": {"a": 10.485}, "sites": [["Ni", "4a", 0, 0, 0], ["Ni", "32f", 0.3765, 0.3765, 0.3765], ["Se", "8c", 0.25, 0.25, 0.25], ["Se", "24e", 0.2396, 0, 0]], "relaxed_in": "r²SCAN", "starting_structure": "a calculated one from the Open Quantum Materials Database"}, "ground_state": {"method": "r²SCAN", "program": "dft", "energy_above_hull_meV_per_atom": 22, "magnetic_order": "ferromagnetic"}, "notes_on_the_results": {"notes": ["With 2% less and more volume (steps of 0.02 in ln V), and the shape and atoms relaxed, in the same magnetic order, the pressure changes by +1.90 and −1.69 GPa, which is a bulk modulus of 89.8 GPa.", "The integral of the spin density's size, which is 0.23 μB per atom, changes by −0.79% when squeezed and by +0.71% when stretched, so d ln m/d ln V is 0.38. The net moment changes by −0.030 and +0.028 μB per formula unit.", "The remaining notes are on the crystal's structure and ground state.", "Learned potentials relaxed some other structures of this formula and put them higher, and DFT didn't calculate them, so one may still be lower.", "The Ni ions lie on a symmetry axis and, by a rough count from the net moment, may have their d level partly filled. Uniform strains that split it led to no clearly lower state, but no run started from a Jahn–Teller distortion that alternates from ion to ion. So r²SCAN could have missed a gap that needs such a distortion, or an order of the orbitals or charges."]}, "run_times": {"this_property": ["r²SCAN relaxation in a fixed cell, 3 runs (17 atoms, 7×7×7 k-mesh, spin-polarised, 3 steps): 41 to 66 s each on 16 vCPUs (Intel Xeon), summing to 2.6 min."]}}